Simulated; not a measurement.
{"formula": "MgNi3(P2O7)2", "space_group": "P2_1/c", "property": "refractive index and optical absorption", "method": {"name": "r²SCAN+U by independent particles, moved to HSE06's gap, without excitons, local fields, phonons or spin–orbit coupling", "program": "dft", "known_error": "We have no test on magnets, and in our tests on 54 other crystals with direct gaps over 1.2 eV, it missed the refractive index measured below the gap by 3% on average."}, "notes": ["In a magnet one shift for all transitions is crude, and those within an ion's own shell, which colour many such crystals, are missing.", "The onsets share the error of HSE06's gap. In our tests on 44 magnetic insulators of 3d metals, HSE06 missed the measured gap, mostly an edge of absorption, by 0.7 eV on average, and was usually too wide.", "Coordinates of k are in the reciprocal axes of the conventional cell.", "The remaining notes are on the crystal's structure and ground state.", "In our tests on oxides of divalent Mn or Ni, the gap in r²SCAN with a U was mostly too narrow, by up to 1.8 eV.", "r²SCAN+U can choose the wrong magnetic order, or give one to a crystal that really has none."], "structure": {"cell": {"a": 7.181, "b": 7.33, "c": 9.533, "beta": 113.33}, "sites": [["Mg", "2a", 0, 0, 0], ["Ni", "2b", 0.5, 0, 0], ["Ni", "4e", 0.3191, 0.1295, 0.4798], ["P", "4e", 0.086, 0.0914, 0.6981], ["P", "4e", 0.3655, 0.7029, 0.1855], ["O", "4e", 0.1213, 0.2366, 0.5979], ["O", "4e", 0.1281, 0.5489, 0.8238], ["O", "4e", 0.1597, 0.5989, 0.1565], ["O", "4e", 0.218, 0.1235, 0.8698], ["O", "4e", 0.3026, 0.618, 0.5992], ["O", "4e", 0.4767, 0.5815, 0.1148], ["O", "4e", 0.4717, 0.7123, 0.3587]], "relaxed_in": "r²SCAN+U (U = 2.4 eV on Ni)", "starting_structure": "a calculated one from the Materials Project"}, "values": {"refractive_index_at_long_wavelengths": 1.72, "electronic_permittivity": 2.94, "refractive_index_at_589_nm": 1.73, "refractive_index_at_589_nm_by_polarisation": {"along b": 1.73, "nearly perpendicular to the bc plane": 1.73, "at 6° from c": 1.74}, "birefringence_at_long_wavelengths": 0.01, "birefringence_at_589_nm": 0.012, "abbe_number": 64, "onset_of_direct_absorption_at_1_per_μm_eV": 5.38, "onset_above_band_gap_eV": 0.05, "onset_of_direct_absorption_at_10_per_μm_eV": 6.55, "direct_absorption_at_589_nm_per_μm": 0, "efficiency_of_an_ideal_solar_cell_0.5_μm_thick_by_direct_absorption_percent": 0.0}, "ground_state": {"method": "r²SCAN+U", "program": "dft", "energy_above_hull_meV_per_atom": 40, "magnetic_order": "antiferromagnetic"}, "notes_on_the_results": {"notes": ["Every transition is moved up by 1.27 eV, which makes the least direct gap 5.34 eV, as in HSE06. That is also its band gap, to within 0.02 eV.", "The transition across r²SCAN+U's least direct gap, at a point near k = (0.36, 0.24, 0), is forbidden or nearly so: its Kane energy 2|p|²/m is under 0.01 eV. No transition at that point up to 3.0 eV higher has a mean Kane energy of 1 eV.", "Some polarisation reaches 1 per μm at 5.35 eV, and at 5.59 eV all of them do, a spread of 0.24 eV. The first polarisation lies at 53° from c and the last along b, 90° apart. In between, the strongest absorption falls back to 2.0 per μm, at 5.56 eV.", "Up to 12 eV, the mean ε₂, smoothed by 0.1 eV, has a peak of 0.86 at 6.9 eV."]}, "run_times": {"this_property": ["HSE06 single point with band energies (44 atoms, 18 k-points, bands at 9 k-points, spin-polarised): 97 s on 32 vCPUs (AMD EPYC).", "r²SCAN+U single point with independent-particle optics (44 atoms, 90 k-points, 308 bands, k·p interpolation between the k-points, spin-polarised): 3.8 min on 16 vCPUs (AMD EPYC).", "r²SCAN+U single point with independent-particle optics (44 atoms, 90 k-points, 1 k-point for the optics, 98 empty bands, spin-polarised): 3.9 min on 16 vCPUs (AMD EPYC).", "Together these used 2.9 vCPU-hours."]}}